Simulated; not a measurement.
{"formula": "KYbSiS4", "space_group": "P2_1", "property": "relaxed structure and ground state", "method": {"name": "r²SCAN+rVV10", "program": "dft", "spin_orbit_shift_from": {"band gap": "r²SCAN+rVV10+SOC", "formation energy": "r²SCAN+rVV10+SOC"}, "in_general": "The crystal is relaxed with density functional theory in a plane-wave PAW code, using r²SCAN+rVV10, with spin. That is r²SCAN, a meta-GGA functional, with the nonlocal rVV10 term for dispersion forces. DFT starts from a learned potential's guess (PET-MAD or PET-OMat) where that lies near the starting structure, and from the starting structure too where the guess goes far. A few collinear magnetic orders are tried wherever a moment survives, and the relaxation keeps the starting symmetry unless such an order lowers it. All this is at 0 K, for perfectly ordered crystals, without zero-point energy, spin–orbit coupling or a Hubbard U.", "caveats": ["r²SCAN binds trivalent Yb too weakly, by about 0.6 eV for each Yb atom beyond its usual error, and divalent YbCl₂ by 0.4, in our tests against measurement. It also puts Yb's filled 4f levels too high, which narrows the gap of a compound of divalent Yb or closes it."]}, "notes": ["r²SCAN binds trivalent Yb too weakly, by about 0.6 eV for each Yb atom beyond its usual error, and divalent YbCl₂ by 0.4, in our tests against measurement. It also puts Yb's filled 4f levels too high, which narrows the gap of a compound of divalent Yb or closes it."], "structure": {"cell": {"a": 6.351, "b": 6.565, "c": 8.435, "beta": 107.77}, "sites": [["K", "2a", 0.236, 0, 0.4366], ["Yb", "2a", 0.2653, 0.9721, 0.9462], ["Si", "2a", 0.2824, 0.5191, 0.1765], ["S", "2a", 0.0739, 0.5747, 0.9313], ["S", "2a", 0.0864, 0.5207, 0.3367], ["S", "2a", 0.4736, 0.2512, 0.7779], ["S", "2a", 0.4765, 0.2507, 0.2017]], "relaxed_in": "r²SCAN+rVV10", "starting_structure": "a measured one from the Crystallography Open Database", "before_relaxation": {"space_group": "P2_1", "cell": {"a": 6.316, "b": 6.557, "c": 8.571, "beta": 108.09}, "sites": [["K", "2a", 0.2301, 0, 0.4358], ["Yb", "2a", 0.2693, 0.9786, 0.9505], ["Si", "2a", 0.2821, 0.5157, 0.174], ["S", "2a", 0.0746, 0.5715, 0.931], ["S", "2a", 0.0833, 0.5148, 0.3298], ["S", "2a", 0.4751, 0.2507, 0.7815], ["S", "2a", 0.4825, 0.2515, 0.2002]]}}, "values": {"volume_Å3_per_atom": 23.92, "density_g_per_cm3": 3.65, "formation_energy_eV_per_atom": -1.517, "cohesive_energy_eV_per_atom": 4.41, "band_gap_eV": 0.23, "least_direct_gap_eV": 0.23, "formation_energy_with_spin_orbit_eV_per_atom": -1.528, "band_gap_with_spin_orbit_eV": 0.23, "magnetic_order": "antiferromagnetic", "net_spin_moment_μB_per_formula_unit": 0.0, "largest_atomic_spin_moment_μB": 0.72}, "measured": ["Measured at 298 K: a = 6.316 Å, b = 6.557 Å, c = 8.571 Å and β = 108.09° (Zeitschrift für Kristallographie - New Crystal Structures 220, 293, 2005; COD 8102900). The relaxed volume is 0.7% smaller. In the measured cell, the relaxed fractional coordinates put every atom within 0.07 Å of its measured place."], "notes_on_the_results": {"notes": ["Relaxed KYbSiS₄: space group P2_1, 14 atoms in the primitive cell, 23.92 Å³ per atom, 3.65 g/cm³", "Neighbours: K has 8 S at 3.16 to 3.58 Å [1 more S at 4.14 Å]. Yb has 7 S at 2.74 to 2.88 Å. Si has 4 S (1 at 2.10 and 3 at 2.12 Å) [SiS₄ tetrahedron, angles 102 to 115°]. S1 has 1 Si at 2.12 Å, 2 Yb at 2.74 and 2.86 Å and 1 K at 3.16 Å. S2 has 1 Si at 2.10 Å, 1 Yb at 2.74 Å and 3 K (1 at 3.20, 1 at 3.32 and 1 at 3.58 Å). S3 and S4 have 1 Si at 2.12 Å, 2 Yb at 2.76 to 2.88 Å and 2 K at 3.26 to 3.45 Å. The shortest Yb–Si distance is 3.33 Å and K–Si 3.73 Å.", "DFT ends in this structure both from the starting structure and from a learned potential's guess.", "Formation energy: −1.517 eV per atom, from bcc K (space group Im-3m), fcc Yb (space group Fm-3m), Si (space group Fd-3m) and orthorhombic S₈ (space group Fddd).", "Magnetism: antiferromagnetic, with no net moment. Spins are opposed in half of the Yb–Yb pairs at 4.34 Å and in half at 4.98 Å. The spins form (011) layers 2.0 to 3.1 Å apart, two up and two down. The moments within atomic spheres, whose radii are about 0.4 of each atom's shortest bond and so grow with it, are Yb ±0.72, S1 ±0.03, S4 ±0.02 μB.", "This is the lowest state found from 11 collinear starts. On the structure relaxed from parallel spins, rougher runs with fewer k-points give the states these energies in meV per Yb, by the share of Yb–Yb pairs that are opposed: this order (half at 4.34 Å, half at 4.98 Å, none at 6.35 Å and half at 7.96 Å), −3.8; half at 4.34 Å, half at 4.98 Å, all at 6.35 Å and half at 7.96 Å, −3.2; all at 4.34 Å, all at 4.98 Å, none at 6.35 Å and none at 7.96 Å, −3.1; all at 4.34 Å, all at 4.98 Å, none at 6.35 Å and all at 7.96 Å, −3.1; parallel, 0. With the full k-points, and relaxed only where that promised a gain, this state lies 3.5 meV per Yb below parallel spins. This order promised next to none, so its structure is the one to which the parallel start relaxed. The list leaves out further states, from −3.0 up.", "Band gap (r²SCAN+rVV10): 0.23 eV, direct. That is in the zone of the magnetic cell, which is twice as large as the crystal's primitive cell and folds its bands.", "Band gap in r²SCAN+rVV10, with spin–orbit coupling: 0.23 eV, against 0.23 eV without it. The gaps alone don't show whether the coupling has inverted the bands.", "Spin moments in μB with the coupling (and without it, on the same k-mesh), started from the ground state's own along c: Yb 0.66 (0.72). Orbital moments aren't counted.", "In r²SCAN+rVV10 the coupling lowers the formation energy by 0.011 eV per atom, to −1.528."]}, "run_times": {"this_calculation": ["r²SCAN+rVV10 single point, 17 runs (spin-polarised): from 20 s (14 atoms, 36 k-points, light settings) to 4.9 min (28 atoms, 24 k-points) on 16 vCPUs, summing to 18 min.", "r²SCAN+rVV10 single point, 4 runs (14 atoms): from 17 s (36 k-points, light settings) to 99 s (30 k-points, spin-polarised) on 4 vCPUs (AMD EPYC), summing to 3.6 min.", "r²SCAN+rVV10 single point (28 atoms, 72 k-points, spin-polarised): 7.0 min on 32 vCPUs (AMD EPYC).", "r²SCAN+rVV10 relaxation, 3 runs (14 atoms, spin-polarised): from 2.6 min (30 k-points, 5 steps) to 33 min (120 k-points, 17 steps) on 16 vCPUs, summing to 39 min.", "r²SCAN+rVV10 single point with band energies, 2 runs (28 atoms, 72 k-points, spin-polarised): 6.2 min (bands at 51 k-points) and 9.2 min (bands at 159 k-points) on 16 vCPUs (AMD EPYC).", "r²SCAN+rVV10+SOC single point with band energies, 2 runs (28 atoms, 24 k-points): 12 min (bands at 15 k-points) and 76 min (with a search for the band edges over many further k-points) on 16 vCPUs (AMD EPYC).", "Together these used 47 vCPU-hours."]}}